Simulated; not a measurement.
{"formula": "CaGaAl", "space_group": "C2/m", "property": "electric field gradients and quadrupole couplings", "method": {"name": "r²SCAN", "program": "dft", "known_error": "In our tests on 74 crystals, 83 quadrupole couplings of various elements lay typically 10% from the measured ones, and within 25% four times in five, though small ones can be far off."}, "notes": ["The gradients are for atoms at rest. Vzz is the tensor's principal value of largest size. A coupling is the size of eQVzz/h, for the isotope's tabulated quadrupole moment Q (Stone, IAEA, INDC(NDS)-0833, 2021)."], "caution": "Some of these results are doubtful; see the notes after them.", "values": {"sites": {"Ca": {"Vzz_1e21_V_per_m2": 0.89, "asymmetry": 0.24, "isotope": "43Ca", "quadrupole_coupling_size_MHz": 0.877, "highest_NQR_line_MHz": 0.187}, "Ga": {"Vzz_1e21_V_per_m2": 2.53, "asymmetry": 0.61, "isotope": "69Ga", "quadrupole_coupling_size_MHz": 10.5, "highest_NQR_line_MHz": 5.54}, "Al": {"Vzz_1e21_V_per_m2": -0.94, "asymmetry": 0.95, "Vzz_axis": "at 59° to its shortest bond (to Ga)", "isotope": "27Al", "quadrupole_coupling_size_MHz": 3.33, "highest_NQR_line_MHz": 0.888}}}, "structure": {"cell": {"a": 10.555, "b": 4.507, "c": 7.389, "beta": 132.44}, "sites": [["Ca", "4i", 0.0494, 0, 0.3029], ["Ga", "4i", 0.3399, 0, 0.2834], ["Al", "4i", 0.3366, 0, 0.9057]], "relaxed_in": "r²SCAN", "starting_structure": "a calculated one from the Materials Project"}, "ground_state": {"method": "r²SCAN", "program": "dft", "energy_above_hull_meV_per_atom": 12, "magnetic_order": "none"}, "notes_on_the_results": {"notes": ["By Löwdin's projections, Al's p orbital along the axis of Vzz holds 0.80 electrons, and the two across it 0.72 each on average. These counts move charge from anions to cations, so they compare only between sites with like neighbours, and to about 0.03 electron. In our tests an imbalance of under 0.2 electron followed the gradient poorly.", "At Ca and Ga, a coarser mesh of k-points may change the gradient by up to a quarter, or by 0.04 × 10²¹ V/m² where it is small.", "Where the asymmetry is near 1, Vzz's sign and axis say little.", "The remaining notes are on the crystal's structure and ground state.", "Another structure of this formula, one from Alexandria in space group Pnma, lies 10 meV per atom below the crystal."]}, "run_times": {"this_property": ["r²SCAN single point with electric field gradients, 2 runs (6 atoms): 11 s (1,440 k-points) and 12 s (3,072 k-points) on 16 vCPUs (AMD EPYC).", "r²SCAN single point (6 atoms, 768 k-points): 21 s on 4 vCPUs (AMD EPYC).", "Together these used 7.5 vCPU-minutes."]}}